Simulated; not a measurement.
{"formula": "Rb2USb2Se6", "space_group": "C2/m", "property": "magnetic ground state among collinear orders", "method": {"name": "r²SCAN+rVV10", "program": "dft", "known_error": "On compounds of Ce, Yb and the actinides in our tests, it told rightly whether a magnet has a net moment or is an antiferromagnet in 29 of 41, and gave moments to 30 of 43 that have no magnetic order. Its competing phases and elements may have used any of our builds. Put on one zero, their energies agreed within 0.13 meV per atom in nine of ten, but about one magnetic run in fifty ended in another state."}, "notes": ["The moments are spins alone, and a site's is that within a sphere whose radius is about 0.4 of its atom's shortest bond.", "A label such as Se1 counts that element's sites, in the structure's order.", "The values with spin–orbit coupling rest on a further run, with no atom moved and the spins started along c. All the others leave it out. A small change in an actinide's spin doesn't show that the coupling matters little.", "A partly filled 5f shell has several states in r²SCAN, and a calculation can end in one that is up to 0.1 eV per atom above the lowest, with another gap and another ranking of the magnetic orders.", "The moments on uranium are the spins alone, without the orbital moment, which opposes the spin and is usually as large or larger. The real moments on uranium, and their order, may be quite different, or they may vanish.", "r²SCAN puts the filled 5f levels of uranium too high and the empty ones too low, so the real gap may be much wider than r²SCAN's.", "With spin–orbit coupling a gap in r²SCAN+rVV10 is usually too narrow, so it needn't be nearer the real one than the gap without."], "caution": "Some of these results are doubtful; see the notes after them.", "structure": {"cell": {"a": 7.233, "b": 12.492, "c": 8.4, "beta": 107.04}, "sites": [["Rb", "4g", 0, 0.1681, 0], ["U", "2c", 0, 0, 0.5], ["Sb", "4h", 0, 0.3302, 0.5], ["Se", "4i", 0.2626, 0, 0.3073], ["Se", "8j", 0.2338, 0.1648, 0.6958]], "relaxed_in": "r²SCAN+rVV10", "starting_structure": "a calculated one from the Alexandria database"}, "values": {"magnetic_order": "antiferromagnetic", "kind_of_order_is_decided_in_this_method": true, "net_moment_μB_per_formula_unit": 0.0, "site_moments_μB": {"U": [2.0, -2.0], "Se1": [0.04, -0.04]}, "with_spin_orbit": {"sizes_of_spin_moments_μB": {"U": 1.85}}, "without_it_on_the_same_k_points": {"sizes_of_spin_moments_μB": {"U": 2.0}}, "list_of_orders": [{"order": "the ground state's order (spins opposed in half of the U–U pairs at 7.22 Å, all at 7.23 Å and all at 8.40 Å)", "energy_meV_per_magnetic_atom": -1.3}, {"order": "spins opposed in half of the U–U pairs at 7.22 Å, all at 7.23 Å and none at 8.40 Å", "energy_meV_per_magnetic_atom": -1.3}, {"order": "spins opposed in all of the U–U pairs at 7.22 Å, none at 7.23 Å and all at 8.40 Å", "energy_meV_per_magnetic_atom": -1.3}, {"order": "spins opposed in all of the U–U pairs at 7.22 Å, none at 7.23 Å and none at 8.40 Å", "energy_meV_per_magnetic_atom": -1.3}, {"order": "parallel spins", "energy_meV_per_magnetic_atom": 0}]}, "ground_state": {"method": "r²SCAN+rVV10", "program": "dft", "energy_above_hull_meV_per_atom": 14}, "notes_on_the_results": {"notes": ["By their coarse meshes of k-points, the list's energies can be several meV off.", "Spins are opposed in half of the U–U pairs at 7.22 Å and in all at 7.23 Å. The spins form alternating (1 1 −1) layers, 5.6 Å apart. With its spins parallel, the net moment is 2.00 μB per formula unit, which counts the spin outside the spheres too. The spins lie 7.2 Å or more apart and hardly couple, so they would be paramagnetic at all but the lowest temperatures.", "This is the lowest state found from seven collinear starts. The list's distances and energies, per U, are from rougher runs with fewer k-points, on the structure relaxed from parallel spins. With the full k-points, and relaxed only where that promised a gain, this state lies 1.4 meV per U below parallel spins. Relaxing this order promised next to no gain, so its structure is the one to which the parallel start relaxed. The list leaves out further states, from 0.0 up.", "The ground state's band edges weren't searched for again with spin–orbit coupling, so its gap with that may be too wide."]}}